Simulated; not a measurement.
{"formula": "CdBe2Se3", "space_group": "Fdd2", "property": "point defect", "of": {"defect": "Al on Be's site", "site": ["Be", "8a", 0, 0, 0.4989]}, "method": {"name": "DD-RSH-CAM supercell at one k-point, with the atoms held where r²SCAN left them after a search in PBEsol, and corrected for its size", "program": "VASP 6.6.1, with our DFT code for the band gap and the permittivities, and pydefect 0.10.1 for the correction", "known_error": "Seventeen donors' levels were 0.19 eV from measured ones on average, but the six deeper than 0.1 eV were 0.4 off and the worst 1.7."}, "notes": ["VASP then ran DD-RSH-CAM on four of the defect's structures and on the perfect cell, with the atoms held. Those are the states that were stable in r²SCAN or might become so, and the hybrid hasn't tested any other charge. The valence-band top is the perfect cell's highest level, moved by r²SCAN's step from its k-point to the true top, and the gap of 3.8 eV is DD-RSH-CAM's by our DFT code. DD-RSH-CAM's share of exact exchange falls from 100% at short range to 17% at long range, which is the inverse of the crystal's electronic permittivity, and is half way between at 0.4 Å.", "Only the nearest neighbours are listed, so longer bonds may be left out.", "The remaining notes are on the crystal's structure and ground state.", "The gap in r²SCAN is typically 20 to 30% too narrow, by our tests."], "caution": "Some of these results are doubtful; see the notes after them.", "structure": {"cell": {"a": 7.817, "b": 23.376, "c": 10.769}, "sites": [["Cd", "16b", 0.0056, 0.172, 0], ["Be", "8a", 0, 0, 0.0007], ["Be", "8a", 0, 0, 0.4989], ["Be", "16b", 0.0016, 0.1649, 0.4972], ["Se", "16b", 0.0033, 0.2635, 0.1389], ["Se", "16b", 0.0268, 0.4243, 0.6218], ["Se", "16b", 0.0283, 0.082, 0.6102]], "relaxed_in": "r²SCAN", "starting_structure": "a calculated one from the Alexandria database"}, "values": {"host_band_gap_eV": 3.85, "stable_charges": [1, -1], "further_charges_may_be_stable": true, "transition_levels": [{"charges": "+1/-1", "above_valence_band_eV": 3.27, "below_conduction_band_eV": 0.58}]}, "ground_state": {"method": "r²SCAN", "program": "our DFT code", "energy_above_hull_meV_per_atom": 52, "magnetic_order": "none"}, "notes_on_the_results": {"notes": ["Charges from +1 to −1 were calculated, in a supercell of 72 atoms whose images lie 10.8 Å apart. There, at one mean-value k-point, away from Γ, VASP relaxed 13 defect structures with PBEsol, and then, with r²SCAN, the best at each charge that the defect held. A relaxation stops, often at its first step in the second functional, once it is predicted to gain under 4 meV more in the first or 8 meV in the second, and that gain is counted. One that runs out of steps may have up to 50 meV left. The size correction (after Kumagai and Oba) uses a static permittivity of 8.8 to 9.3 by axis. Of three sites it is on the one that is lowest at a charge of +1, by 0.08 and 0.09 eV in PBEsol. Its other charges were started only there, and on another site its levels may differ.", "As the Fermi level rises through the gap, the defect's charge goes from +1 to −1. (+1/−1) lies 3.27 eV above the valence-band top and 0.58 eV below the conduction-band bottom. It takes more than one electron at once, but there the charge 0 lies 0.02 eV higher, so near that a negative U isn't shown.", "Counting from the valence-band top, the study from r²SCAN's energies, in HSE06's gap of 3.3 eV, has (+1/0) at 2.81 eV; (0/−1) unsettled at 3.10 eV. That puts (+1/0) 0.53 eV below HSE06's conduction-band bottom. That study's energy at a charge of 0 isn't plain r²SCAN's, whose self-interaction tends to spread a carrier. The trapped electron's energy is taken from its orbital, as calculated in the same structure without that carrier. Not all of that study's levels are settled.", "At a charge of +1, it has 4 Se at 2.38 to 2.41 Å, where Be had 4 Se at 2.27 to 2.33 Å. At a charge of −1, it has 4 Se at 2.52 to 2.77 Å and 1 Cd at 2.69 Å, where Be had 4 Se at 2.27 to 2.33 Å, and lies 0.6 Å off the site, and one Se atom has moved 0.7 Å away from the defect's site.", "With self-interaction taken out, the study in r²SCAN traps an electron 0.53 eV from the conduction-band bottom, at a charge of 0. Methods can differ by half an eV or more on such a carrier, even on one structure."]}, "run_times": {"this_property": ["Our DFT code, r²SCAN DFPT permittivity and Born charges with their ground state (24 atoms, 32 k-points, further k-points of its own for the field's response): 70 s on 16 vCPUs (AMD EPYC).", "Our DFT code, RPA@r²SCAN dielectric matrix at one q-point with its ground state (24 atoms, 2 k-points, 2,052 empty bands, 150 eV screening cutoff): 96 s on 16 vCPUs (AMD EPYC).", "Our DFT code, DD-RSH-CAM single point (24 atoms, 25 k-points): 3.7 min on 16 vCPUs (AMD EPYC).", "Our DFT code, DD-RSH-CAM's screened stand-in single point with band energies (24 atoms, 25 k-points, bands at 2 k-points): 4.6 min on 16 vCPUs (AMD EPYC).", "Our DFT code, r²SCAN single point (24 atoms, 25 k-points): 26 s on 4 vCPUs (AMD EPYC).", "Our DFT code, HSE06 single point with band energies (24 atoms, 25 k-points, bands at 2 k-points): 4.1 min on 16 vCPUs (AMD EPYC).", "Our DFT code, r²SCAN single point with band energies (24 atoms, 48 k-points, bands at 4 k-points): 36 s on 4 vCPUs (AMD EPYC).", "Our DFT code, r²SCAN DFPT Γ-point phonons, permittivity and Born charges with their ground state (24 atoms, 32 k-points, further k-points of its own for the field's response): 3.4 min on 16 vCPUs (AMD EPYC).", "pydefect, finite-size charge corrections, 20 runs: 2 to 4 s each on 4 vCPUs, summing to 56 s.", "Its runs, timed or not, include those on the perfect crystal, and the semilocal search for the defect's structures."]}}